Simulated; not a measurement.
{"formula": "KTlS4", "space_group": "P1", "property": "band gap", "method": {"name": "HSE06, without phonons or spin–orbit coupling, but for the values that name the coupling", "program": "dft", "known_error": "In our tests on 150 semiconductors to which it gave 1 to 4 eV, HSE06 missed the measured gap by 0.3 eV on average, and was up to about 1 eV too narrow in ionic ones."}, "notes": ["The change that spin–orbit coupling makes to the gap is from HSE06 made self-consistent with it.", "In our tests on 16 gaps under 4 eV, HSE06 with the coupling was 0.2 eV narrower than measured on average, and it can be 1 eV narrower in an ionic crystal.", "Coordinates of k are in the reciprocal axes of the conventional cell."], "caution": "The crystal's structure or ground state is in some doubt; see the notes after the results.", "values": {"band_gap_eV": 1.18, "gap_type": "direct", "valence_top_at": "zone-boundary point k = (0.5, 0, 0.5)", "conduction_bottom_at": "zone-boundary point k = (0.5, 0, 0.5)", "least_direct_gap_eV": 1.18, "band_gap_with_spin_orbit_eV": 1.03, "least_direct_gap_with_spin_orbit_eV": 1.03}, "structure": {"cell": {"a": 4.368, "b": 4.963, "c": 7.198, "alpha": 85.24, "beta": 83.32, "gamma": 89.02}, "sites": [["K", "1a", 0, 0, 0], ["Tl", "1a", 0.0032, 0.4703, 0.3972], ["S", "1a", 0.4403, 0.5233, 0.7401], ["S", "1a", 0.5, 0.4942, 0.0192], ["S", "1a", 0.4938, 0.9981, 0.389], ["S", "1a", 0.5592, 0.9416, 0.6665]], "relaxed_in": "r²SCAN+rVV10", "starting_structure": "a calculated one from the Alexandria database"}, "ground_state": {"method": "r²SCAN+rVV10", "program": "dft", "energy_above_hull_meV_per_atom": 55, "band_gap_eV": 0.7, "band_gap_with_spin_orbit_eV": 0.56, "magnetic_order": "none"}, "notes_on_the_results": {"notes": ["The remaining notes are on the crystal's structure and ground state.", "The crystal's relaxation moved far from the starting structure."]}, "run_times": {"this_property": ["HSE06 single point with band energies, 2 runs (6 atoms): 6 s (24 k-points, bands at 2 k-points) and 10 s (96 k-points, bands at 5 k-points) on 16 vCPUs.", "HSE06+SOC single point with band energies (6 atoms, 24 k-points, bands at 2 k-points): 25 s on 16 vCPUs (AMD EPYC).", "Together these used 11 vCPU-minutes."]}}